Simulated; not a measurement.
{"formula": "PdIn6Ga2O8", "space_group": "Fm-3m", "property": "lattice thermal conductivity", "of": {"temperature_K": 600}, "method": {"name": "the phonons' Boltzmann equation with three-phonon, four-phonon and isotope scattering, and wave-like tunnelling between branches, on forces from r²SCAN", "program": "The DFT code, phono3py 4.13 and FourPhonon 1.3, with our own scripts for the force constants", "known_error": "In our test of r²SCAN near 300 K on 7 crystals with such strongly damped phonons, it was typically a factor of 1.4 from the measured value, and mostly too low."}, "notes": ["The crystal is taken as perfectly ordered, and any mixing of its elements on one kind of site, as in a solid solution, would usually lower the conductivity, and greatly if their masses differ widely.", "The conductivity is a mean over directions, for the perfect lattice as it is at 0 K, whether or not that survives to this temperature.", "The force constants were fitted to the forces in 38 randomly displaced supercells, with Born charges found by perturbation theory with r²SCAN.", "The strongest bonds set the cubic forces' share, which says little of a loosely held atom.", "The carriers' medians are weighted by the heat that each mode carries, and that of the free path needn't be the product of the other two. These medians follow whichever modes still carry the heat, so more scattering can raise them.", "Branches are counted from the lowest at each wavevector.", "The phonons' mesh has 343 wavevectors, and a listed mode's share of the heat is that of all its equivalent wavevectors together. The modes nearest Γ also stand for the longer waves that the mesh misses, so their shares, and those of the lowest frequencies, depend on the mesh.", "Tunnelling between branches is in the conductivity, and is left out of the shares of the heat and of the medians.", "Wavevectors q are in the reciprocal axes of the conventional cell.", "The remaining notes are on the crystal's structure and ground state.", "The gap of an oxide of Zn, Cd, In or tetravalent Sn in r²SCAN is often half the real one."], "caution": "Some of these results are doubtful; see the notes after them.", "values": {"conductivity_W_per_m_K": 5.5, "isotopically_pure_conductivity_W_per_m_K": 5.5, "conductivity_in_100_nm_grains_W_per_m_K": 3.4, "frequency_below_which_heat_is_carried_in_100_nm_grains_cm-1": {"50%": 63, "90%": 140}, "percent_of_heat_by_the_lowest_three_branches_in_100_nm_grains": 61, "lattice_thermal_diffusivity_mm2_per_s": 2.0, "isochoric_heat_capacity_MJ_per_m3_K": 2.67, "heat_carriers": {"median_free_path_nm": 42, "median_speed_km_per_s": 3.1, "median_lifetime_ps": 15, "percent_of_heat_capacity_that_carries_half_the_heat": 0.56}, "frequency_below_which_heat_is_carried_cm-1": {"50%": 54, "90%": 131}, "percent_of_heat_by_frequency_cm-1": {"0 to 40": 23, "40 to 60": 37, "60 to 80": 13, "80 to 100": 8, "100 to 120": 5, "120 to 140": 8, "140 to 160": 2, "over 160": 4}, "percent_of_heat_by_branch": {"1": 25, "2": 26, "3": 22, "4": 0, "5": 1, "6": 7, "7 to 51": 18}, "modes_that_carry_the_most_heat": [{"branch": 3, "at": "q = (2/7, 0, 0)", "equivalent_wavevectors": 6, "frequency_cm-1": 56, "speed_km_per_s": 5.7, "lifetime_ps": 33, "percent_of_heat": 10.6}, {"branch": 1, "at": "q = (1/7, 1/7, 1/7)", "equivalent_wavevectors": 8, "frequency_cm-1": 26, "speed_km_per_s": 3.1, "lifetime_ps": 68, "percent_of_heat": 8.9}, {"branch": 2, "at": "q = (1/7, 1/7, 1/7)", "equivalent_wavevectors": 8, "frequency_cm-1": 26, "speed_km_per_s": 3.1, "lifetime_ps": 68, "percent_of_heat": 8.9}, {"branch": 3, "at": "q = (1/7, 1/7, 1/7)", "equivalent_wavevectors": 8, "frequency_cm-1": 44, "speed_km_per_s": 5.2, "lifetime_ps": 21, "percent_of_heat": 8.0}, {"branch": 6, "at": "q = (3/7, 1/7, 1/7)", "equivalent_wavevectors": 24, "frequency_cm-1": 87, "speed_km_per_s": 5.0, "lifetime_ps": 7.2, "percent_of_heat": 5.3}, {"branch": 2, "at": "q = (3/7, 1/7, 1/7)", "equivalent_wavevectors": 24, "frequency_cm-1": 45, "speed_km_per_s": 3.0, "lifetime_ps": 15, "percent_of_heat": 3.9}, {"branch": 2, "at": "q = (2/7, 2/7, 0)", "equivalent_wavevectors": 12, "frequency_cm-1": 45, "speed_km_per_s": 3.0, "lifetime_ps": 26, "percent_of_heat": 3.9}, {"branch": 3, "at": "q = (2/7, 2/7, 0)", "equivalent_wavevectors": 12, "frequency_cm-1": 72, "speed_km_per_s": 5.0, "lifetime_ps": 8.1, "percent_of_heat": 3.3}], "heat_capacity_weighted_anharmonic_linewidth_percent_of_frequency": 4.7, "cubic_forces_at_classical_thermal_displacements_percent_of_harmonic": 23, "four_phonon_percent_of_heat_carrying_phonons_scattering": 12, "tunnelling_percent_of_conductivity": 9}, "structure": {"cell": {"a": 10.011}, "sites": [["Pd", "4a", 0, 0, 0], ["In", "24e", 0.2525, 0, 0], ["Ga", "8c", 0.25, 0.25, 0.25], ["O", "32f", 0.3587, 0.3587, 0.3587]], "relaxed_in": "r²SCAN", "starting_structure": "a guess, made by putting other elements into another crystal's structure, and relaxing or resizing it with learned potentials"}, "ground_state": {"method": "r²SCAN", "program": "dft", "energy_above_hull_meV_per_atom": 0, "magnetic_order": "none"}, "notes_on_the_results": {"notes": ["The conductivity would be 13% higher without four-phonon scattering, and unchanged in the relaxation-time approximation.", "Our own correction for the longest sound waves, which phono3py's mesh samples poorly, gives 18% of the conductivity.", "The grains' walls are taken to scatter every phonon. The conductivity in grains includes 0.44 W/(m K) of tunnelling, which was calculated again with the walls' scattering added to the modes' widths.", "Tunnelling isn't calculated again for the mean values without four-phonon scattering and with one isotope of each element, but is held at 0.47 W/(m K).", "By the fitted force constants, the lowest optical mode at Γ is 71 cm⁻¹, with 95% of its kinetic energy on In; and the lowest mode of the waves that double the cell, at L, is 69 cm⁻¹, moving the atoms mostly across the wavevector, with 82% of its kinetic energy on In. A mode can be low because its atoms are heavy, so these shares needn't show which atom is held most loosely.", "At 600 K its phonons are strongly damped. Heat then also shifts their frequencies, which is left out, and can change the value by a third or more.", "A separate calculation of its harmonic spectrum, by frozen waves, found no imaginary mode at its own wavevectors."]}, "run_times": {"this_property": ["Drawing of randomly displaced supercells: 1 s on 4 vCPUs (AMD EPYC).", "r²SCAN single point, 42 runs: from 10 s (51 atoms, 9 k-points) to 38 s (85 atoms, 12 k-points) on 16 vCPUs, summing to 14 min.", "r²SCAN DFPT permittivity and Born charges with their ground state (17 atoms, 5×5×5 k-mesh, further k-points of its own for the field's response): 42 s on 16 vCPUs (AMD EPYC).", "phono3py and FourPhonon, phonon Boltzmann transport with three-phonon scattering and randomly sampled four-phonon processes, after a fit of force constants to given forces (17 atoms, 343 three-phonon q-points): 35 s on 16 vCPUs (AMD EPYC).", "Together these used 4.1 vCPU-hours."]}}